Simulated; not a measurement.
{"formula": "Ca2InAl", "space_group": "P4/mmm", "property": "Bader charges", "method": {"name": "r²SCAN, with Bader's analysis of the density", "program": "our DFT code", "known_error": "In our tests on over 100 crystals, our DFT code's and VASP's mean charges of an element differed by 0.01 e in the median, and by about 0.3 e at most, in perchlorates, where our DFT code's match a calculation with all the electrons."}, "notes": ["A Bader charge is not an oxidation state: in a salt it's usually smaller, and in an alloy it also counts how the atoms share the space.", "Our own script averages the atoms' charges, and gives any maximum of the density on a bond between two like atoms of a non-metal or metalloid to those atoms.", "Electrons between the atoms, as in an electride, count as an atom's unless the density has a maximum there."], "values": {"mean_charges_e": {"Ca": 1.29, "In": -1.33, "Al": -1.26}, "mean_basin_volumes_Å3": {"Ca": 15.3, "In": 39.7, "Al": 37.6}}, "structure": {"cell": {"a": 5.342, "c": 3.782}, "sites": [["Ca", "2e", 0, 0.5, 0.5], ["In", "1a", 0, 0, 0], ["Al", "1c", 0.5, 0.5, 0]], "relaxed_in": "r²SCAN", "starting_structure": "a calculated one from the Alexandria database"}, "ground_state": {"method": "r²SCAN", "program": "our DFT code", "energy_above_hull_meV_per_atom": 72, "magnetic_order": "none"}, "run_times": {"this_property": ["Our DFT code, r²SCAN single point with Bader charges (4 atoms, 1,944 k-points): 21 s on 4 vCPUs (Intel Xeon)."]}}